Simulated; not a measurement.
{"formula": "ScN", "space_group": "Fm-3m", "property": "relaxed structure and ground state", "method": {"name": "r²SCAN+D4", "program": "dft", "in_general": "The crystal is relaxed with density functional theory in a plane-wave PAW code, using r²SCAN+D4, with spin. That is r²SCAN, a meta-GGA functional, with the D4 correction for dispersion forces. DFT starts from a learned potential's guess (PET-MAD or PET-OMat) where that lies near the starting structure, and from the starting structure too where the guess goes far. A few collinear magnetic orders are tried wherever a moment survives, and the relaxation keeps the starting symmetry unless such an order lowers it. All this is at 0 K, for perfectly ordered crystals, without zero-point energy, spin–orbit coupling or a Hubbard U. D4 adds an attraction between pairs of atoms, whose strength goes by their elements, their numbers of neighbours and their estimated charges, and a term for triples. For many elements the pairs' strength can change abruptly with the number of neighbours, which put steps of up to 40 meV per atom in the energies of their measured crystals as we scaled the cells. Such steps turned up with Be, Na, Mg, K, Ca, Cr, Mn, Fe, Co, Ni, Rb, Sr, Tc, Ru, Pd, In, Sn, Cs, Ba, Eu, Re, Os, Tl and Pb, though seldom with some of them. Smaller ones, of up to about 7 meV per atom, also turned up with some of the other elements, most often Mo and W."}, "structure": {"cell": {"a": 4.484}, "sites": [["Sc", "4a", 0, 0, 0], ["N", "4b", 0.5, 0.5, 0.5]], "relaxed_in": "r²SCAN+D4", "starting_structure": "a measured one from the Crystallography Open Database", "before_relaxation": {"space_group": "Fm-3m", "cell": {"a": 4.5}, "sites": [["Sc", "4a", 0, 0, 0], ["N", "4b", 0.5, 0.5, 0.5]]}}, "values": {"volume_Å3_per_atom": 11.27, "density_g_per_cm3": 4.35, "formation_energy_eV_per_atom": -2.27, "band_gap_eV": 0.31, "least_direct_gap_eV": 1.27, "magnetic_order": "none"}, "measured": ["Measured at an unlisted temperature: a = 4.500 Å (Schuster and Bauer, Journal of the Less-Common Metals 109, 345, 1985; COD 1539297). The relaxed volume is 1.1% smaller."], "notes_on_the_results": {"notes": ["Relaxed ScN: space group Fm-3m, 2 atoms in the primitive cell, 11.27 Å³ per atom, 4.35 g/cm³", "Neighbours: Sc has 6 N at 2.24 Å and 12 Sc at 3.17 Å [ScN₆ octahedron]. N has 6 Sc at 2.24 Å.", "Formation energy: −2.270 eV per atom, from hcp Sc (space group P6_3/mmc, ferromagnetic in r²SCAN+D4, unlike the real metal; the moments lower it by about 40 meV per atom) and N₂ molecules.", "Magnetism: no moments survive from a start with parallel spins.", "Band gap (r²SCAN+D4): 0.31 eV, indirect, from Γ to X. The least direct gap is 1.27 eV, at X."]}, "run_times": {"this_calculation": ["r²SCAN+D4 single point, 5 runs (2 atoms): from 2 s (7×7×7 k-mesh, spin-polarised) to 3 s (16×16×16 k-mesh) on 4 vCPUs (AMD EPYC), summing to 11 s.", "r²SCAN+D4 relaxation (2 atoms, 9×9×9 k-mesh, 4 steps): 3 s on 4 vCPUs (AMD EPYC).", "r²SCAN+D4 single point with band energies, 2 runs (2 atoms, 10×10×10 k-mesh): 2 s (bands at 12 k-points) and 3 s (bands at 177 k-points) on 4 vCPUs (AMD EPYC).", "Together these used 76 vCPU-seconds."]}}